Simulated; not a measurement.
{"material": "amorphous SiO₂/largely crystalline HfO₂ with an oxide layer of 50% Ga and 50% V", "family": "dipole layers between amorphous silica and largely crystalline hafnia", "design": {"dopant": "V", "codopant": "Ga", "share": 50}, "added_cations_1e14_per_cm2": {"Ga": 3.63, "V": 3.63}, "method": "Learned potentials made this structure. NEP89 quenched the two films, and PET-MAD relaxed them, and then, with every mass set to 25 u, melted the middle of the stack at 5000 K, held it at 3200 K for 4.5 ps, cooled it to 1400 K in 9 ps and then to 100 K, and relaxed it. r²SCAN at 500 eV (PAW, Γ point, dipole correction) then relaxed it for up to 12 steps, towards 0.12 eV/Å. Atoms tagged 0 stayed where the potentials put them, and those tagged 2 moved as one body. The undoped stacks' and crystalline oxides' values were calculated beforehand in the DFT code, with the same PAW files. A threshold shift is the vacuum step of a blank, which is the same stack with a layer of HfO₂, less this stack's.", "check_against_measurements": "This method missed its check: for six elements, differences between mean shifts were 0.32 V off, where 0.25 was allowed and predicting no change gives 0.44. That supports a large change's direction, and not its size. The other quantities are unchecked. No measured shift was compared for Ga. No measured shift was compared for V.", "limits": "There is no silicon channel, gate metal or fixed charge, and the layer was put at the interface by hand. The potentials have no explicit long-range electrostatics. PET-MAD's energies favour large dipoles more than r²SCAN's do, so it probably exaggerates differences between layers. The slab's free faces can set its gap. The melt's height is fixed by an assumed volume for each oxide, which the added thickness mostly repeats.", "note": "This is one small glass. Its step scatters from glass to glass by 0.6 to 1.2 V, depending on the layer, so only the mean of many is a prediction. A state's shares are as the DFT code divides it among the atoms, and another division would give other shares.", "zero_of_the_shifts": "The blank only adds HfO₂ to HfO₂, which should shift nothing, yet its vacuum step lies 0.26 ± 0.05 V from that of the stack with no layer, for an unknown cause. So the zero of these shifts is unsure by about that much, and those from the blank were mostly more negative than the measured ones. This layer's mean shift is negative from the blank and positive from the stack with no layer, so the calculation doesn't show which way it moves a threshold.", "threshold_shift_of_all_cells_V": {"mean": -0.063, "standard_error": 0.073, "cells": 124, "mean_from_the_stack_with_no_layer": 0.216}, "r2SCAN": {"vacuum_step_hafnia_less_silica_eV": -1.408, "slab_gap_eV": 2.315, "highest_filled_state_shares": {"O": 0.94, "Si": 0.0, "Hf": 0.05, "Ga": 0.0, "V": 0.01}, "lowest_empty_state_shares": {"O": 0.25, "Si": 0.0, "Hf": 0.03, "Ga": 0.01, "V": 0.71}, "threshold_shift_V": -0.417, "largest_force_left_eV_per_angstrom": 0.096, "dopants": {"Ga": {"effective_coordination_number": 4.1, "oxygen_bond_angstrom": 1.865, "share_of_its_oxygens_on_Si": 0.53, "share_of_its_oxygens_on_Hf": 0.47}, "V": {"effective_coordination_number": 4.08, "oxygen_bond_angstrom": 1.736, "share_of_its_oxygens_on_Si": 0.06, "share_of_its_oxygens_on_Hf": 0.76}}, "Si_O_Si_bridges": 42, "oxygens_on_one_Si": 12, "O_O_bonds": 0}, "structure_from_the_learned_potentials": {"cell_angstrom": [10.5, 10.5, 29.0], "elements": "O Si O O O O O O Si Si O O O Si O O O Si O O Si O O O Si Si O Si Si Si Si O O O O O O Si Si O Si O Si O O O O O Si Si O O O Si O O O Si O O Si O Si O O Si Si O O O O O Hf O O O Hf O O O O O O O O O Hf O Hf O O O O O O O Hf O O O O O Hf O Hf O O O Hf O Hf Hf Hf O O O Hf O Hf Hf O O O Hf Hf O Hf O Hf O O Hf O O O Hf O Hf Hf Hf O Hf O O O Ga O O O O O V O O Ga V O V Ga O O O O O O O Ga V", "tags": "110000110001111101010001101100011000100010010101110001001001010101101000212111222211222212122122111221111212222212121111211221222122111112122111111111111111111111111111", "positions_angstrom": [[10.249, 3.481, 12.215], [0.734, 1.272, 9.241], [7.84, 9.416, 5.611], [8.157, 5.403, 7.4], [1.144, 0.239, 5.857], [3.814, 4.537, 5.598], [9.653, 8.547, 10.1], [6.692, 0.733, 9.632], [5.002, 1.686, 6.133], [2.759, 5.348, 6.561], [5.724, 2.92, 5.387], [0.936, 8.709, 14.412], [2.546, 9.493, 16.427], [5.992, 4.273, 14.03], [7.797, 6.855, 11.348], [4.925, 7.724, 11.709], [7.448, 3.324, 8.908], [0.08, 4.038, 10.709], [1.737, 1.59, 7.98], [7.328, 4.182, 14.921], [8.158, 5.497, 5.772], [0.932, 2.723, 5.659], [3.029, 6.828, 5.979], [9.375, 4.782, 9.849], [1.603, 6.509, 11.546], [9.995, 9.21, 8.663], [0.066, 6.953, 11.874], [10.496, 2.345, 13.384], [6.322, 9.556, 6.177], [4.019, 7.942, 6.595], [8.679, 4.283, 8.45], [5.592, 5.974, 9.868], [4.444, 0.762, 14.703], [1.177, 5.092, 6.459], [6.14, 9.698, 7.795], [0.122, 8.522, 5.614], [1.541, 0.53, 10.436], [4.744, 5.787, 8.457], [5.435, 4.437, 5.842], [9.903, 0.354, 8.713], [6.309, 7.185, 10.763], [5.652, 0.36, 5.516], [0.051, 3.935, 6.237], [5.793, 0.706, 12.184], [9.838, 3.474, 7.632], [5.304, 2.701, 10.27], [8.956, 8.503, 7.65], [4.378, 9.622, 9.886], [3.65, 8.756, 11.075], [6.264, 2.202, 9.049], [4.578, 7.365, 8.031], [5.369, 8.294, 5.763], [9.338, 4.465, 5.283], [9.21, 7.793, 11.49], [8.583, 6.984, 5.372], [2.973, 9.179, 6.504], [0.37, 2.704, 9.87], [1.333, 9.26, 6.461], [5.412, 1.902, 7.678], [6.149, 3.287, 12.717], [9.041, 8.372, 6.029], [6.686, 8.554, 10.003], [1.845, 1.586, 6.36], [8.907, 8.771, 12.716], [5.596, 4.886, 7.404], [5.29, 2.254, 11.835], [5.937, 9.815, 9.363], [3.397, 1.702, 5.95], [2.483, 7.658, 10.691], [3.217, 5.222, 8.143], [0.969, 8.95, 8.018], [6.674, 5.241, 5.143], [6.402, 7.822, 23.431], [5.692, 5.766, 13.46], [10.358, 6.083, 23.804], [6.436, 5.982, 19.652], [10.106, 1.107, 19.477], [9.011, 2.582, 20.264], [2.3, 9.579, 23.851], [5.105, 9.571, 23.8], [2.619, 4.324, 22.027], [10.399, 4.335, 21.841], [4.076, 0.837, 18.27], [6.67, 6.569, 16.163], [2.301, 6.074, 23.845], [7.875, 0.825, 22.04], [6.401, 0.822, 23.427], [7.547, 9.576, 23.857], [9.991, 4.209, 19.457], [10.406, 0.826, 21.844], [0.902, 5.691, 19.041], [10.351, 2.587, 23.795], [2.624, 0.824, 22.036], [5.919, 8.945, 14.306], [5.156, 7.816, 21.842], [7.877, 7.829, 22.046], [5.608, 8.179, 16.235], [1.437, 0.52, 18.742], [1.832, 6.887, 16.536], [5.148, 4.321, 21.834], [2.295, 2.578, 23.846], [6.341, 2.625, 19.489], [3.288, 2.352, 14.732], [9.459, 9.609, 20.198], [5.378, 7.843, 19.739], [10.407, 7.84, 21.851], [3.433, 4.353, 18.397], [7.871, 4.33, 22.034], [3.739, 6.073, 22.318], [7.542, 2.576, 23.846], [8.989, 6.079, 22.33], [1.151, 4.328, 23.424], [2.663, 6.267, 18.408], [5.154, 0.818, 21.839], [8.724, 0.315, 18.073], [5.104, 6.067, 23.796], [5.428, 0.94, 19.784], [5.975, 4.656, 17.682], [10.396, 7.545, 19.705], [8.781, 3.563, 16.18], [5.1, 2.574, 23.793], [2.519, 6.269, 12.869], [1.044, 2.843, 19.665], [1.157, 7.829, 23.434], [1.152, 0.828, 23.429], [3.909, 6.269, 20.095], [3.74, 9.575, 22.323], [7.547, 6.072, 23.855], [8.984, 2.579, 22.321], [6.555, 9.695, 19.779], [10.357, 9.587, 23.815], [3.735, 2.575, 22.316], [3.91, 2.533, 20.197], [4.003, 9.487, 20.162], [6.55, 9.924, 16.744], [2.851, 9.657, 18.456], [9.202, 6.006, 20.264], [6.397, 4.323, 23.422], [2.611, 2.42, 18.488], [8.993, 9.579, 22.335], [2.625, 7.827, 22.039], [5.192, 4.25, 19.619], [3.18, 9.747, 12.256], [1.782, 8.081, 19.124], [6.701, 7.841, 18.154], [2.445, 0.931, 11.945], [4.603, 3.781, 14.768], [7.172, 0.752, 14.508], [9.302, 7.946, 18.194], [3.735, 2.232, 12.322], [2.494, 2.446, 16.49], [5.832, 0.098, 13.862], [7.625, 2.026, 16.552], [1.348, 5.078, 10.775], [4.212, 6.729, 13.311], [7.947, 0.368, 16.402], [9.188, 10.088, 15.545], [7.051, 5.923, 17.808], [8.098, 9.178, 18.82], [9.847, 2.917, 17.837], [3.847, 7.644, 14.931], [4.195, 7.887, 17.902], [8.593, 5.119, 17.686], [1.63, 1.932, 13.463], [10.072, 3.008, 14.796], [9.885, 0.897, 13.063], [9.889, 9.749, 13.852], [2.167, 8.163, 15.462]]}, "structure_after_r2SCAN": {"cell_angstrom": [10.5, 10.5, 29.0], "elements": "O Si O O O O O O Si Si O O O Si O O O Si O O Si O O O Si Si O Si Si Si Si O O O O O O Si Si O Si O Si O O O O O Si Si O O O Si O O O Si O O Si O Si O O Si Si O O O O O Hf O O O Hf O O O O O O O O O Hf O Hf O O O O O O O Hf O O O O O Hf O Hf O O O Hf O Hf Hf Hf O O O Hf O Hf Hf O O O Hf Hf O Hf O Hf O O Hf O O O Hf O Hf Hf Hf O Hf O O O Ga O O O O O V O O Ga V O V Ga O O O O O O O Ga V", "tags": "110000110001111101010001101100011000100010010101110001001001010101101000212111222211222212122122111221111212222212121111211221222122111112122111111111111111111111111111", "positions_angstrom": [[10.26, 3.634, 12.14], [0.714, 1.283, 9.218], [7.84, 9.416, 5.611], [8.157, 5.403, 7.4], [1.144, 0.239, 5.857], [3.814, 4.537, 5.598], [9.614, 8.559, 10.082], [6.664, 0.762, 9.63], [5.002, 1.686, 6.133], [2.759, 5.348, 6.561], [5.724, 2.92, 5.387], [0.753, 8.854, 13.999], [2.223, 9.686, 16.033], [5.874, 4.432, 13.772], [7.717, 6.84, 11.292], [4.779, 7.797, 11.588], [7.448, 3.324, 8.908], [0.104, 4.107, 10.627], [1.737, 1.59, 7.98], [7.216, 4.446, 14.64], [8.158, 5.497, 5.772], [0.932, 2.723, 5.659], [3.029, 6.828, 5.979], [9.371, 4.824, 9.813], [1.49, 6.596, 11.453], [9.995, 9.21, 8.663], [-0.057, 6.95, 11.822], [10.396, 2.419, 13.223], [6.322, 9.556, 6.177], [4.019, 7.942, 6.595], [8.679, 4.283, 8.45], [5.543, 5.968, 9.878], [4.347, 0.932, 14.559], [1.177, 5.092, 6.459], [6.14, 9.698, 7.795], [0.122, 8.522, 5.614], [1.5, 0.491, 10.386], [4.744, 5.787, 8.457], [5.435, 4.437, 5.842], [9.903, 0.354, 8.713], [6.213, 7.199, 10.766], [5.652, 0.36, 5.516], [0.051, 3.935, 6.237], [5.573, 0.796, 11.992], [9.838, 3.474, 7.632], [5.2, 2.782, 10.128], [8.956, 8.503, 7.65], [4.304, 9.695, 9.794], [3.546, 8.847, 10.973], [6.254, 2.222, 9.022], [4.578, 7.365, 8.031], [5.369, 8.294, 5.763], [9.338, 4.465, 5.283], [9.095, 7.796, 11.433], [8.583, 6.984, 5.372], [2.973, 9.179, 6.504], [0.402, 2.728, 9.862], [1.333, 9.26, 6.461], [5.412, 1.902, 7.678], [6.052, 3.34, 12.557], [9.041, 8.372, 6.029], [6.604, 8.587, 10.032], [1.845, 1.586, 6.36], [8.711, 8.814, 12.604], [5.596, 4.886, 7.404], [5.136, 2.364, 11.684], [5.893, 9.85, 9.351], [3.397, 1.702, 5.95], [2.343, 7.775, 10.621], [3.217, 5.222, 8.143], [0.969, 8.95, 8.018], [6.674, 5.241, 5.143], [5.916, 8.084, 23.05], [5.57, 5.867, 13.069], [9.872, 6.346, 23.423], [5.979, 6.174, 19.298], [9.736, 1.378, 19.185], [8.562, 2.846, 19.888], [1.814, 9.842, 23.47], [4.619, 9.833, 23.419], [2.132, 4.586, 21.646], [9.913, 4.597, 21.46], [3.65, 1.083, 17.894], [6.278, 6.708, 15.865], [1.815, 6.336, 23.464], [7.388, 1.087, 21.659], [5.914, 1.085, 23.046], [7.06, 9.838, 23.476], [9.608, 4.469, 19.18], [9.919, 1.089, 21.463], [0.488, 5.948, 18.7], [9.864, 2.849, 23.414], [2.138, 1.087, 21.655], [5.762, 9.055, 14.044], [4.669, 8.079, 21.461], [7.391, 8.092, 21.665], [5.331, 8.381, 15.973], [1.026, 0.774, 18.362], [1.502, 7.066, 16.147], [4.662, 4.583, 21.454], [1.808, 2.841, 23.465], [5.891, 2.853, 19.179], [3.183, 2.532, 14.518], [9.007, 9.84, 19.848], [4.963, 8.086, 19.383], [9.921, 8.103, 21.47], [2.984, 4.604, 18.049], [7.385, 4.593, 21.653], [3.253, 6.336, 21.937], [7.056, 2.838, 23.465], [8.503, 6.342, 21.949], [0.665, 4.59, 23.043], [2.24, 6.512, 18.058], [4.668, 1.08, 21.458], [8.402, 0.598, 17.768], [4.618, 6.329, 23.415], [4.978, 1.168, 19.417], [5.586, 4.787, 17.352], [9.974, 7.814, 19.324], [8.615, 3.759, 15.9], [4.613, 2.837, 23.412], [2.37, 6.357, 12.794], [0.654, 3.07, 19.456], [0.67, 8.092, 23.053], [0.665, 1.09, 23.048], [3.465, 6.53, 19.734], [3.254, 9.837, 21.942], [7.06, 6.334, 23.474], [8.498, 2.842, 21.94], [6.124, 9.944, 19.362], [9.87, 9.85, 23.434], [3.249, 2.837, 21.935], [3.45, 2.769, 19.821], [3.565, 9.749, 19.789], [6.38, 10.103, 16.421], [2.437, 9.91, 18.069], [8.758, 6.286, 19.882], [5.91, 4.586, 23.042], [2.15, 2.655, 18.158], [8.507, 9.842, 21.954], [2.139, 8.089, 21.658], [4.729, 4.466, 19.259], [3.139, 9.82, 12.197], [1.367, 8.338, 18.741], [6.369, 8.007, 17.854], [2.351, 0.971, 11.888], [4.484, 3.993, 14.534], [7.065, 0.878, 14.176], [8.957, 8.263, 17.78], [3.582, 2.379, 12.176], [2.213, 2.71, 16.156], [5.668, 0.212, 13.653], [7.4, 2.26, 16.182], [1.341, 5.177, 10.641], [4.077, 6.826, 13.152], [7.752, 0.596, 16.063], [9.084, 10.351, 15.31], [6.655, 6.058, 17.502], [7.701, 9.443, 18.427], [9.634, 3.132, 17.554], [3.66, 7.807, 14.694], [3.844, 8.158, 17.573], [8.218, 5.285, 17.408], [1.506, 1.94, 13.35], [9.924, 3.057, 14.62], [9.734, 1.031, 12.766], [9.686, 9.922, 13.603], [1.932, 8.322, 15.09]]}, "run_times": ["melt and quench of 2 cells with the learned potential PET-MAD, 64 runs (168 atoms): 2,579 to 6,578 s each on 4 vCPUs (AMD EPYC, Intel Xeon).", "r²SCAN relaxation, 128 runs (168 atoms): 126 to 1,663 s each on 16 vCPUs (AMD EPYC, Intel Xeon).", "HSE06 single point, 4 runs (168 atoms): 616 to 1,709 s each on 16 vCPUs (AMD EPYC, Intel Xeon)."]}